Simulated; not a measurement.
{"formula": "MgAu2F12", "space_group": "C2/c", "property": "spin–orbit splittings at the band edges", "method": {"name": "r²SCAN with spin–orbit coupling", "program": "dft", "known_error": "In our tests on 11 semiconductors with no atom heavier than tellurium, r²SCAN's split-off energies were typically 5% under the measured ones (in Carrier and Wei, arXiv:cond-mat/0403409), while its gaps are usually too narrow, and its spin splittings have had only one test against measurement (Sakano et al., arXiv:1205.3005)."}, "notes": ["The bands, and so the gap, were made self-consistent with spin–orbit coupling, with no atom moved.", "The crystal has an inversion, which with time reversal keeps every level twofold, so no band's spins are split.", "Coordinates of k are in the reciprocal axes of the conventional cell.", "The remaining notes are on the crystal's structure and ground state.", "In our tests on compounds of Rh, Ir, Pd, Pt or Au with oxygen or a halogen, the gap in r²SCAN was typically 30 to 50% narrower than HSE06's, which may itself be too wide."], "values": {"r²SCAN_gap_without_the_coupling_eV": 2.46, "r²SCAN_gap_with_the_coupling_eV": 2.46, "valence_top_at": "zone-boundary point k = (0.5, 0.5, 0)", "conduction_bottom_at": "zone-boundary point k = (0.5, 0.5, 0)", "valence_spin_splitting_meV": 0, "valence_spin_splitting_coefficient_α_eV_Å": 0, "conduction_spin_splitting_meV": 0, "conduction_spin_splitting_coefficient_α_eV_Å": 0}, "structure": {"cell": {"a": 10.528, "b": 8.468, "c": 9.823, "beta": 117.09}, "sites": [["Mg", "4e", 0, 0.1655, 0.25], ["Au", "8f", 0.2486, 0.0011, 0.6231], ["F", "8f", 0.1252, 0.1582, 0.4771], ["F", "8f", 0.1258, -0.0019, 0.7238], ["F", "8f", 0.1327, 0.3501, 0.7369], ["F", "8f", 0.1314, 0.333, 0.2414], ["F", "8f", 0.1326, 0.158, 0.9922], ["F", "8f", 0.1339, 0.4956, 0.4745]], "relaxed_in": "r²SCAN", "starting_structure": "a guess, made by putting other elements into another crystal's structure, and relaxing or resizing it with learned potentials"}, "ground_state": {"method": "r²SCAN", "program": "dft", "energy_above_hull_meV_per_atom": 0, "magnetic_order": "none"}, "notes_on_the_results": {"notes": ["Without the coupling, neither edge is a threefold level that lies clear of the other bands, so no split-off energy is given."]}, "run_times": {"this_property": ["r²SCAN+SOC single point with band energies (30 atoms, 36 k-points, with a search for the band edges over many further k-points): 24 s on 16 vCPUs (AMD EPYC)."]}}